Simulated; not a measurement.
{"material": "amorphous Si₁O₁.₇₁N₀.₁₉ on In₂AsP", "family": "amorphous insulators on silicon, germanium and other cubic channels", "design": {"channel": "In2AsP", "host": "Si", "guest": null, "share": 0.5, "nitrogen": 0.1}, "what": "one periodic stack of amorphous Si₁O₁.₇₁N₀.₁₉ and In₂AsP(001), with two interfaces", "formula": "In48As20N12O110P20Si58", "method": "A stack is periodic, with two abrupt interfaces on In₂AsP(001), and has no native oxide, interlayer, hydrogen or fixed charge. Both of the channel's faces end in In. The insulator has just enough extra anions to take the electrons of the faces' cut bonds. The channel is an unstrained, ordered cell of eight atoms, and not a random alloy. The insulator was melted and quenched between the faces by the learned potential PET-MAD, with every mass set to 25 u, under restraints that keep the channel whole, its back bonds free of anions, the anions apart and the film unpolarised. Then r²SCAN relaxed it for up to about eight steps at one k-point, with the channel's inner planes held, and lined up the two sides by the potentials at their atoms. The insulator's edges are medians over 6 cells of the glass alone, which PET-MAD quenched and r²SCAN relaxed. They are from PBE0 with 1/ε∞ of exact exchange, in one snapshot of PET-MAD's zero-point and 300 K vibrations. The channel's edges are HSE06's at r²SCAN's lattice, with the valence edge raised as spin–orbit coupling raises r²SCAN's. The code is our DFT code, but for the channel's lattice and spin–orbit shift and the glass's ε∞, which are VASP's.", "check_against_measurements": {"summary": "This method failed its check, against internal photoemission from one group on 12 channels and photoemission from seven groups on silicon. Between channels, a change in the insulator's conduction edge over the channel's valence edge was 0.68 eV off (root mean square), where 0.5 was allowed and predicting no change gives 0.70. A change of insulator was 0.69 eV off for electrons, against 0.64, and 0.87 for holes, against 0.92. Without silica, both were about twice as far off as predicting no change. Against internal photoemission, the conduction edges of insulators other than silica lay 0.5 eV too low on silicon, on average, and 0.5 eV too high on germanium. Barriers for holes were 0.7 eV too high on average, and Al₂O₃'s and HfO₂'s on silicon 0.9 to 2.3 eV too high. Nine of the alloy channels weren't compared, SiGe among them. The channel's gap, which the barrier for electrons subtracts, is unchecked, as are the density, the permittivity and the bonds.", "properties": {}}, "caveats": ["The potential feels no long-range field, and it sets where the ions near the interface end up, and so the interface's dipole. Melting eight pairs again in r²SCAN moved their mean barriers by up to 0.7 eV, and the standard errors leave that out.", "A stack has a gap if r²SCAN gives it over 0.3 eV at its one k-point. The others are averaged in, and the mean is unsound if they are the majority.", "By our own rule, a cell is partly crystallised if its cations' strongest Bragg peak is over half a perfect crystal's. Glassy ones have 0.15 to 0.4 of it, and some lie between.", "The hybrid's gaps of these glasses can miss those of real films by about 2 eV either way. Silica's is 9.9 eV against a measured 8.9 (Afanas'ev and Stesmans, 2000)."], "this_stack": {"electron_barrier_ev": 5.05, "hole_barrier_ev": 2.752, "r2scan_gap_at_one_k_point_ev": 0.241}, "mean_of_all_stacks": {"electron_barrier_ev": 4.874, "hole_barrier_ev": 2.929, "percent_with_a_gap": 50.0}, "partly_crystallised": false, "strongest_bragg_peak_of_the_cations": 0.169, "mean_atom_of_the_channel_faces": {"bonds_to_insulator_anions": 2.125, "bonds_to_insulator_cations": 0.438, "bonds_along_the_face": 0.0, "share_with_under_four_bonds": 0.0}, "largest_force_left_ev_angstrom": 0.055, "quench_ps": 13.8, "structure_from_learned_potential": {"lattice_angstrom": [[12.012, 0.0, 0.0], [0.0, 12.012, 0.0], [0.0, 0.0, 34.519]], "sites_fractional": [["In", 0.0028, 0.0121, 0.4317], ["In", 0.2478, 0.2493, 0.4338], ["In", 0.9984, 0.4789, 0.4363], ["In", 0.2588, 0.7897, 0.4229], ["In", 0.577, 0.0347, 0.4389], ["In", 0.7101, 0.2569, 0.4356], ["In", 0.5125, 0.5225, 0.4206], ["In", 0.7524, 0.7433, 0.4372], ["P", 0.1247, 0.3701, 0.3909], ["As", 0.3927, 0.1234, 0.3965], ["P", 0.1222, 0.8978, 0.384], ["As", 0.3669, 0.636, 0.3858], ["P", 0.6197, 0.3787, 0.3841], ["As", 0.8625, 0.132, 0.3919], ["P", 0.6352, 0.8719, 0.3925], ["As", 0.8798, 0.6177, 0.3932], ["In", 0.9984, 0.2463, 0.3486], ["In", 0.2591, 0.0144, 0.3476], ["In", 0.0029, 0.7521, 0.3499], ["In", 0.2412, 0.4962, 0.3469], ["In", 0.4983, 0.2458, 0.3467], ["In", 0.7498, 0.9978, 0.3482], ["In", 0.5113, 0.7592, 0.3472], ["In", 0.7522, 0.5035, 0.347], ["P", 0.125, 0.125, 0.3045], ["As", 0.375, 0.375, 0.3045], ["P", 0.125, 0.625, 0.3045], ["As", 0.375, 0.875, 0.3045], ["P", 0.625, 0.125, 0.3045], ["As", 0.875, 0.375, 0.3045], ["P", 0.625, 0.625, 0.3045], ["As", 0.875, 0.875, 0.3045], ["In", 0.004, 0.0, 0.261], ["In", 0.246, 0.25, 0.261], ["In", 0.004, 0.5, 0.261], ["In", 0.246, 0.75, 0.261], ["In", 0.504, 0.0, 0.261], ["In", 0.746, 0.25, 0.261], ["In", 0.504, 0.5, 0.261], ["In", 0.746, 0.75, 0.261], ["P", 0.125, 0.375, 0.2175], ["As", 0.375, 0.125, 0.2175], ["P", 0.125, 0.875, 0.2175], ["As", 0.375, 0.625, 0.2175], ["P", 0.625, 0.375, 0.2175], ["As", 0.875, 0.125, 0.2175], ["P", 0.625, 0.875, 0.2175], ["As", 0.875, 0.625, 0.2175], ["In", 0.004, 0.25, 0.174], ["In", 0.246, 0.0, 0.174], ["In", 0.004, 0.75, 0.174], ["In", 0.246, 0.5, 0.174], ["In", 0.504, 0.25, 0.174], ["In", 0.746, 0.0, 0.174], ["In", 0.504, 0.75, 0.174], ["In", 0.746, 0.5, 0.174], ["P", 0.125, 0.125, 0.1305], ["As", 0.375, 0.375, 0.1305], ["P", 0.125, 0.625, 0.1305], ["As", 0.375, 0.875, 0.1305], ["P", 0.625, 0.125, 0.1305], ["As", 0.875, 0.375, 0.1305], ["P", 0.625, 0.625, 0.1305], ["As", 0.875, 0.875, 0.1305], ["In", 0.0165, 0.9914, 0.0872], ["In", 0.2481, 0.2496, 0.085], ["In", 0.0032, 0.5011, 0.0898], ["In", 0.24, 0.7535, 0.0869], ["In", 0.5072, 0.0027, 0.0869], ["In", 0.741, 0.2549, 0.0848], ["In", 0.4986, 0.5028, 0.0868], ["In", 0.7436, 0.7554, 0.0881], ["P", 0.1251, 0.3885, 0.045], ["As", 0.3794, 0.1167, 0.0395], ["P", 0.1291, 0.8718, 0.0373], ["As", 0.3697, 0.6326, 0.0432], ["P", 0.6112, 0.3808, 0.0416], ["As", 0.8874, 0.1214, 0.0492], ["P", 0.6419, 0.891, 0.0413], ["As", 0.8772, 0.631, 0.0486], ["In", 0.999, 0.2605, 0.0065], ["In", 0.2922, 0.9598, 0.9935], ["In", 0.9811, 0.7569, 0.9984], ["In", 0.215, 0.5333, 0.0], ["In", 0.5242, 0.2203, 0.9942], ["In", 0.7775, 0.0102, 0.9963], ["In", 0.5113, 0.761, 0.0076], ["In", 0.7552, 0.5057, 0.0049], ["O", 0.8398, 0.147, 0.7921], ["Si", 0.5273, 0.6291, 0.6487], ["O", 0.1137, 0.474, 0.834], ["O", 0.506, 0.9086, 0.5802], ["O", 0.4329, 0.0988, 0.7704], ["N", 0.2154, 0.1418, 0.5351], ["N", 0.9527, 0.4767, 0.4955], ["N", 0.9162, 0.1294, 0.8755], ["O", 0.7108, 0.9055, 0.8468], ["O", 0.7504, 0.959, 0.7732], ["Si", 0.3698, 0.0054, 0.6595], ["O", 0.6463, 0.6865, 0.7569], ["O", 0.2549, 0.628, 0.8478], ["Si", 0.3342, 0.4763, 0.6364], ["Si", 0.7912, 0.8509, 0.6665], ["Si", 0.4207, 0.9087, 0.4871], ["O", 0.5472, 0.8496, 0.8966], ["O", 0.4956, 0.4429, 0.4776], ["Si", 0.2113, 0.0456, 0.4974], ["O", 0.8061, 0.5547, 0.9522], ["O", 0.5562, 0.7037, 0.9543], ["O", 0.0562, 0.4012, 0.6671], ["Si", 0.0442, 0.1948, 0.8707], ["Si", 0.279, 0.7312, 0.8765], ["O", 0.2004, 0.7169, 0.5363], ["Si", 0.4268, 0.8198, 0.6061], ["Si", 0.3745, 0.4241, 0.5018], ["O", 0.0855, 0.2198, 0.9597], ["Si", 0.9307, 0.3547, 0.6702], ["Si", 0.6242, 0.4871, 0.4917], ["O", 0.3523, 0.5553, 0.5195], ["O", 0.2075, 0.5257, 0.6349], ["O", 0.0577, 0.6769, 0.8104], ["Si", 0.1905, 0.4593, 0.7506], ["Si", 0.161, 0.5906, 0.8173], ["Si", 0.762, 0.2795, 0.9679], ["N", 0.6925, 0.8231, 0.6953], ["O", 0.39, 0.7868, 0.5076], ["O", 0.629, 0.1171, 0.807], ["O", 0.0445, 0.1619, 0.824], ["O", 0.346, 0.353, 0.6551], ["O", 0.0552, 0.4512, 0.7497], ["Si", 0.3333, 0.6883, 0.5347], ["Si", 0.3607, 0.1513, 0.5317], ["Si", 0.7134, 0.8227, 0.5345], ["O", 0.1503, 0.1436, 0.8923], ["O", 0.1579, 0.7218, 0.4632], ["Si", 0.5948, 0.2414, 0.7013], ["Si", 0.3244, 0.3635, 0.9266], ["O", 0.8508, 0.7741, 0.8034], ["O", 0.0404, 0.2134, 0.5845], ["O", 0.1019, 0.6481, 0.9697], ["Si", 0.9957, 0.3941, 0.5336], ["Si", 0.1253, 0.5153, 0.6725], ["Si", 0.8327, 0.4267, 0.5989], ["O", 0.905, 0.3609, 0.7923], ["O", 0.7069, 0.4299, 0.78], ["Si", 0.0847, 0.6462, 0.9218], ["O", 0.6376, 0.5883, 0.4587], ["O", 0.958, 0.6719, 0.9108], ["O", 0.6604, 0.3578, 0.9508], ["O", 0.5324, 0.2904, 0.5976], ["Si", 0.9377, 0.6893, 0.6995], ["Si", 0.6973, 0.5731, 0.8645], ["O", 0.7122, 0.0796, 0.9092], ["O", 0.9982, 0.7896, 0.5112], ["O", 0.606, 0.618, 0.6859], ["O", 0.2598, 0.3818, 0.8852], ["Si", 0.9753, 0.3426, 0.7529], ["Si", 0.9228, 0.0995, 0.8263], ["O", 0.3798, 0.7117, 0.9067], ["O", 0.232, 0.232, 0.7025], ["Si", 0.3354, 0.0196, 0.751], ["N", 0.7817, 0.2899, 0.5937], ["O", 0.2172, 0.4995, 0.7067], ["O", 0.5367, 0.0503, 0.8723], ["Si", 0.1337, 0.4247, 0.877], ["N", 0.6433, 0.1564, 0.738], ["O", 0.909, 0.2907, 0.5208], ["O", 0.6211, 0.6268, 0.8299], ["N", 0.4003, 0.3021, 0.5307], ["Si", 0.5896, 0.1349, 0.9033], ["O", 0.2902, 0.4543, 0.9576], ["Si", 0.7639, 0.0099, 0.5928], ["O", 0.9544, 0.4276, 0.5775], ["Si", 0.8531, 0.371, 0.4868], ["O", 0.3379, 0.9035, 0.6275], ["O", 0.6998, 0.1767, 0.9906], ["Si", 0.842, 0.1089, 0.9164], ["Si", 0.4759, 0.783, 0.9288], ["O", 0.2894, 0.3866, 0.4683], ["Si", 0.3983, 0.8363, 0.809], ["O", 0.4582, 0.3771, 0.9222], ["O", 0.157, 0.1044, 0.4584], ["O", 0.5144, 0.5191, 0.771], ["O", 0.8808, 0.0213, 0.9495], ["O", 0.5003, 0.7583, 0.6387], ["Si", 0.7255, 0.0932, 0.7742], ["O", 0.7495, 0.6699, 0.8921], ["O", 0.8154, 0.6337, 0.7056], ["O", 0.942, 0.9941, 0.4875], ["O", 0.1653, 0.7405, 0.9024], ["O", 0.9296, 0.2343, 0.6481], ["Si", 0.8215, 0.4646, 0.8008], ["O", 0.1111, 0.5215, 0.9083], ["O", 0.8427, 0.3511, 0.9964], ["O", 0.844, 0.2351, 0.9351], ["Si", 0.6538, 0.5971, 0.5722], ["O", 0.4128, 0.5644, 0.6579], ["O", 0.8787, 0.5729, 0.7816], ["Si", 0.16, 0.2444, 0.5637], ["O", 0.7683, 0.5279, 0.5801], ["O", 0.8928, 0.3433, 0.7149], ["Si", 0.5414, 0.1704, 0.7762], ["Si", 0.5559, 0.6391, 0.7883], ["Si", 0.5846, 0.4066, 0.7625], ["O", 0.0429, 0.3266, 0.8797], ["O", 0.1715, 0.9171, 0.5011], ["O", 0.238, 0.3391, 0.7648], ["Si", 0.3393, 0.2308, 0.675], ["O", 0.2715, 0.2745, 0.5896], ["O", 0.5177, 0.1414, 0.9423], ["N", 0.7131, 0.3806, 0.4862], ["O", 0.4992, 0.0334, 0.6417], ["N", 0.7783, 0.8141, 0.4926], ["Si", 0.8024, 0.897, 0.8119], ["O", 0.5531, 0.9332, 0.4888], ["Si", 0.6902, 0.6924, 0.7123], ["N", 0.3517, 0.9873, 0.7052], ["O", 0.4621, 0.2169, 0.6952], ["Si", 0.4015, 0.325, 0.5805], ["O", 0.7962, 0.4964, 0.8454], ["O", 0.2103, 0.0331, 0.9514], ["Si", 0.9129, 0.2098, 0.6022], ["O", 0.1245, 0.3543, 0.5376], ["O", 0.5198, 0.3026, 0.783], ["O", 0.2257, 0.5625, 0.7775], ["N", 0.6699, 0.7299, 0.5633], ["O", 0.6006, 0.5305, 0.5349], ["O", 0.6571, 0.2344, 0.6587], ["O", 0.2264, 0.1002, 0.7619], ["O", 0.4146, 0.8595, 0.9646], ["O", 0.6007, 0.3704, 0.7171], ["O", 0.843, 0.7726, 0.9617], ["Si", 0.5142, 0.0352, 0.596], ["O", 0.7749, 0.9338, 0.6308], ["O", 0.3177, 0.1277, 0.6452], ["Si", 0.8327, 0.6695, 0.9303], ["O", 0.6205, 0.486, 0.8887], ["O", 0.7417, 0.9432, 0.5539], ["O", 0.384, 0.4539, 0.5927], ["O", 0.9145, 0.7979, 0.6696], ["O", 0.44, 0.1134, 0.5681], ["O", 0.8522, 0.44, 0.6454], ["O", 0.6076, 0.2606, 0.8851], ["O", 0.9148, 0.9658, 0.8226], ["O", 0.3798, 0.7207, 0.5779], ["O", 0.9795, 0.7303, 0.7419], ["O", 0.582, 0.5716, 0.6108], ["O", 0.92, 0.8382, 0.4376], ["O", 0.2973, 0.2369, 0.9406], ["O", 0.0352, 0.6162, 0.6787], ["O", 0.8715, 0.0859, 0.5914], ["Si", 0.1857, 0.1574, 0.9379], ["Si", 0.654, 0.2434, 0.6119], ["Si", 0.1308, 0.7843, 0.5033], ["O", 0.0535, 0.2335, 0.7486], ["Si", 0.9429, 0.69, 0.7855], ["Si", 0.5807, 0.9278, 0.8598], ["O", 0.3308, 0.9063, 0.7773], ["O", 0.6487, 0.0975, 0.5951], ["O", 0.5109, 0.8988, 0.8215], ["O", 0.4454, 0.7162, 0.793], ["Si", 0.189, 0.2207, 0.7467], ["N", 0.3583, 0.0407, 0.4984], ["Si", 0.9105, 0.8635, 0.4845], ["O", 0.3157, 0.8287, 0.8469], ["O", 0.88, 0.3322, 0.4421], ["O", 0.3819, 0.8923, 0.4424], ["Si", 0.587, 0.3729, 0.9099]]}, "structure_after_r2scan": {"lattice_angstrom": [[12.012, 0.0, 0.0], [0.0, 12.012, 0.0], [0.0, 0.0, 34.519]], "sites_fractional": [["In", 0.9945, 0.0066, 0.4378], ["In", 0.2371, 0.2425, 0.4386], ["In", 0.0193, 0.4991, 0.4453], ["In", 0.2392, 0.778, 0.424], ["In", 0.5111, 0.9721, 0.4259], ["In", 0.7437, 0.2939, 0.4285], ["In", 0.5053, 0.5206, 0.4264], ["In", 0.753, 0.7341, 0.4424], ["P", 0.1244, 0.3727, 0.3947], ["As", 0.385, 0.1292, 0.3958], ["P", 0.1131, 0.8992, 0.386], ["As", 0.3622, 0.6315, 0.3888], ["P", 0.614, 0.3888, 0.3835], ["As", 0.859, 0.1295, 0.3953], ["P", 0.6423, 0.8527, 0.3896], ["As", 0.8844, 0.615, 0.3971], ["In", 0.9982, 0.2481, 0.3506], ["In", 0.2535, 0.0095, 0.3478], ["In", 0.9997, 0.7495, 0.3503], ["In", 0.2401, 0.4922, 0.3477], ["In", 0.5003, 0.2465, 0.3462], ["In", 0.7484, 0.9986, 0.3482], ["In", 0.5044, 0.7484, 0.3465], ["In", 0.7565, 0.5089, 0.3472], ["P", 0.125, 0.125, 0.3045], ["As", 0.375, 0.375, 0.3045], ["P", 0.125, 0.625, 0.3045], ["As", 0.375, 0.875, 0.3045], ["P", 0.625, 0.125, 0.3045], ["As", 0.875, 0.375, 0.3045], ["P", 0.625, 0.625, 0.3045], ["As", 0.875, 0.875, 0.3045], ["In", 0.004, 0.0, 0.261], ["In", 0.246, 0.25, 0.261], ["In", 0.004, 0.5, 0.261], ["In", 0.246, 0.75, 0.261], ["In", 0.504, 0.0, 0.261], ["In", 0.746, 0.25, 0.261], ["In", 0.504, 0.5, 0.261], ["In", 0.746, 0.75, 0.261], ["P", 0.125, 0.375, 0.2175], ["As", 0.375, 0.125, 0.2175], ["P", 0.125, 0.875, 0.2175], ["As", 0.375, 0.625, 0.2175], ["P", 0.625, 0.375, 0.2175], ["As", 0.875, 0.125, 0.2175], ["P", 0.625, 0.875, 0.2175], ["As", 0.875, 0.625, 0.2175], ["In", 0.004, 0.25, 0.174], ["In", 0.246, 0.0, 0.174], ["In", 0.004, 0.75, 0.174], ["In", 0.246, 0.5, 0.174], ["In", 0.504, 0.25, 0.174], ["In", 0.746, 0.0, 0.174], ["In", 0.504, 0.75, 0.174], ["In", 0.746, 0.5, 0.174], ["P", 0.125, 0.125, 0.1305], ["As", 0.375, 0.375, 0.1305], ["P", 0.125, 0.625, 0.1305], ["As", 0.375, 0.875, 0.1305], ["P", 0.625, 0.125, 0.1305], ["As", 0.875, 0.375, 0.1305], ["P", 0.625, 0.625, 0.1305], ["As", 0.875, 0.875, 0.1305], ["In", 0.0172, 0.9907, 0.0866], ["In", 0.2489, 0.247, 0.0845], ["In", 0.0043, 0.4994, 0.0894], ["In", 0.2395, 0.7529, 0.0867], ["In", 0.5057, 0.003, 0.0865], ["In", 0.741, 0.253, 0.0845], ["In", 0.4988, 0.5011, 0.0868], ["In", 0.7452, 0.7525, 0.0884], ["P", 0.1215, 0.3813, 0.0443], ["As", 0.3744, 0.1113, 0.0388], ["P", 0.1246, 0.8665, 0.0366], ["As", 0.3659, 0.6267, 0.044], ["P", 0.6058, 0.3743, 0.0415], ["As", 0.8831, 0.1164, 0.0495], ["P", 0.6392, 0.8849, 0.0425], ["As", 0.873, 0.6238, 0.0486], ["In", 0.9956, 0.2517, 0.0055], ["In", 0.293, 0.9458, 0.9938], ["In", 0.9725, 0.75, 0.9978], ["In", 0.2109, 0.5294, 0.001], ["In", 0.517, 0.2145, 0.9927], ["In", 0.7711, 0.0009, 0.9976], ["In", 0.5119, 0.7505, 0.0093], ["In", 0.751, 0.4951, 0.0053], ["O", 0.8367, 0.1273, 0.794], ["Si", 0.518, 0.6091, 0.6517], ["O", 0.1055, 0.455, 0.8373], ["O", 0.5034, 0.8922, 0.5834], ["O", 0.4298, 0.0753, 0.7746], ["N", 0.2083, 0.1267, 0.539], ["N", 0.9625, 0.4783, 0.5033], ["N", 0.912, 0.1122, 0.8775], ["O", 0.7081, 0.8861, 0.8494], ["O", 0.7469, 0.9392, 0.7757], ["Si", 0.3661, 0.9872, 0.6632], ["O", 0.6379, 0.6641, 0.7596], ["O", 0.2472, 0.6069, 0.8511], ["Si", 0.3253, 0.4571, 0.6399], ["Si", 0.7834, 0.8324, 0.6711], ["Si", 0.4115, 0.8961, 0.4907], ["O", 0.5452, 0.8264, 0.8986], ["O", 0.4979, 0.4254, 0.4809], ["Si", 0.2045, 0.032, 0.501], ["O", 0.8075, 0.5388, 0.953], ["O", 0.5525, 0.6828, 0.957], ["O", 0.0488, 0.3766, 0.6722], ["Si", 0.0396, 0.178, 0.8727], ["Si", 0.2746, 0.7112, 0.8789], ["O", 0.1976, 0.7008, 0.5369], ["Si", 0.4237, 0.8032, 0.6092], ["Si", 0.3761, 0.4082, 0.5057], ["O", 0.0839, 0.1708, 0.9659], ["Si", 0.9229, 0.3318, 0.6758], ["Si", 0.6258, 0.4741, 0.4949], ["O", 0.3545, 0.5414, 0.5224], ["O", 0.1969, 0.5016, 0.6378], ["O", 0.0509, 0.6563, 0.8133], ["Si", 0.1838, 0.4391, 0.7536], ["Si", 0.1543, 0.5704, 0.8199], ["Si", 0.7593, 0.2649, 0.9691], ["N", 0.6835, 0.8021, 0.6989], ["O", 0.3867, 0.773, 0.51], ["O", 0.6266, 0.0965, 0.8102], ["O", 0.0405, 0.1447, 0.8263], ["O", 0.3412, 0.3347, 0.6588], ["O", 0.0486, 0.4305, 0.7542], ["Si", 0.3309, 0.6734, 0.5372], ["Si", 0.3547, 0.1359, 0.5362], ["Si", 0.7165, 0.7994, 0.5412], ["O", 0.1473, 0.1288, 0.8939], ["O", 0.1413, 0.7021, 0.4646], ["Si", 0.5888, 0.2217, 0.7048], ["Si", 0.3178, 0.3509, 0.9298], ["O", 0.8462, 0.7541, 0.8064], ["O", 0.0354, 0.1983, 0.5896], ["O", 0.0932, 0.6383, 0.9713], ["Si", 0.9974, 0.3891, 0.5408], ["Si", 0.1157, 0.4927, 0.6756], ["Si", 0.8289, 0.4102, 0.605], ["O", 0.9003, 0.3405, 0.7975], ["O", 0.7002, 0.4071, 0.7843], ["Si", 0.0764, 0.633, 0.9234], ["O", 0.6312, 0.5821, 0.4643], ["O", 0.951, 0.6649, 0.9124], ["O", 0.659, 0.3401, 0.9502], ["O", 0.5273, 0.2738, 0.6017], ["Si", 0.9282, 0.6667, 0.7022], ["Si", 0.6881, 0.5553, 0.8665], ["O", 0.7077, 0.069, 0.9117], ["O", 0.9939, 0.7796, 0.5158], ["O", 0.5962, 0.5964, 0.6889], ["O", 0.2528, 0.3698, 0.8889], ["Si", 0.9696, 0.3212, 0.7577], ["Si", 0.9194, 0.0808, 0.8283], ["O", 0.3744, 0.6906, 0.9096], ["O", 0.2257, 0.212, 0.7052], ["Si", 0.3313, 0.9998, 0.7538], ["N", 0.7782, 0.2737, 0.598], ["O", 0.2083, 0.4803, 0.7097], ["O", 0.5329, 0.0268, 0.8747], ["Si", 0.1253, 0.409, 0.8805], ["N", 0.6385, 0.136, 0.7411], ["O", 0.911, 0.2898, 0.5243], ["O", 0.6123, 0.6092, 0.8323], ["N", 0.3962, 0.2859, 0.5346], ["Si", 0.5828, 0.1162, 0.9044], ["O", 0.2879, 0.4448, 0.9603], ["Si", 0.7596, 0.9936, 0.5984], ["O", 0.952, 0.4144, 0.5846], ["Si", 0.8656, 0.3745, 0.4902], ["O", 0.335, 0.8858, 0.6307], ["O", 0.693, 0.1661, 0.9926], ["Si", 0.839, 0.0905, 0.9184], ["Si", 0.4728, 0.7614, 0.9307], ["O", 0.2887, 0.3764, 0.4721], ["Si", 0.3928, 0.8154, 0.8111], ["O", 0.4535, 0.3563, 0.9274], ["O", 0.1526, 0.0944, 0.462], ["O", 0.5069, 0.4961, 0.7749], ["O", 0.8742, 0.9992, 0.9508], ["O", 0.4962, 0.7389, 0.6411], ["Si", 0.7214, 0.0733, 0.7767], ["O", 0.7395, 0.6527, 0.894], ["O", 0.806, 0.6114, 0.7086], ["O", 0.9375, 0.9872, 0.4945], ["O", 0.1609, 0.724, 0.9045], ["O", 0.9207, 0.2117, 0.6534], ["Si", 0.8148, 0.4437, 0.8045], ["O", 0.098, 0.5053, 0.9119], ["O", 0.8375, 0.3402, 0.9975], ["O", 0.8478, 0.2139, 0.9396], ["Si", 0.6483, 0.5743, 0.5769], ["O", 0.4009, 0.5487, 0.6608], ["O", 0.8709, 0.5518, 0.785], ["Si", 0.1549, 0.2289, 0.5687], ["O", 0.7654, 0.5137, 0.5874], ["O", 0.885, 0.3205, 0.7204], ["Si", 0.5373, 0.1483, 0.7794], ["Si", 0.5471, 0.618, 0.7906], ["Si", 0.5785, 0.3848, 0.7662], ["O", 0.0369, 0.3087, 0.8844], ["O", 0.1672, 0.9007, 0.5006], ["O", 0.2328, 0.3194, 0.7677], ["Si", 0.3343, 0.2114, 0.6783], ["O", 0.2694, 0.2535, 0.5936], ["O", 0.5121, 0.1213, 0.9438], ["N", 0.7248, 0.3787, 0.4849], ["O", 0.4963, 0.0152, 0.6456], ["N", 0.776, 0.8006, 0.4983], ["Si", 0.7992, 0.8776, 0.8143], ["O", 0.5416, 0.9234, 0.4836], ["Si", 0.6811, 0.6709, 0.715], ["N", 0.3474, 0.9671, 0.7085], ["O", 0.4561, 0.1983, 0.6991], ["Si", 0.3971, 0.3082, 0.5846], ["O", 0.7881, 0.4773, 0.8491], ["O", 0.2307, 0.011, 0.9467], ["Si", 0.9075, 0.1924, 0.6071], ["O", 0.1241, 0.3436, 0.5447], ["O", 0.5146, 0.2801, 0.7866], ["O", 0.2203, 0.5413, 0.7808], ["N", 0.66, 0.7071, 0.567], ["O", 0.6035, 0.5021, 0.5395], ["O", 0.6516, 0.2155, 0.6622], ["O", 0.2234, 0.0818, 0.7654], ["O", 0.4147, 0.8412, 0.9663], ["O", 0.5954, 0.3502, 0.7208], ["O", 0.8289, 0.7574, 0.9634], ["Si", 0.5098, 0.0183, 0.5999], ["O", 0.77, 0.9235, 0.6376], ["O", 0.3147, 0.1091, 0.6482], ["Si", 0.8249, 0.656, 0.9312], ["O", 0.6081, 0.4695, 0.8903], ["O", 0.7409, 0.9195, 0.561], ["O", 0.3756, 0.4367, 0.5961], ["O", 0.9057, 0.7767, 0.6732], ["O", 0.4354, 0.0967, 0.572], ["O", 0.8446, 0.4186, 0.6517], ["O", 0.595, 0.2423, 0.8858], ["O", 0.9112, 0.947, 0.8253], ["O", 0.3739, 0.7067, 0.5804], ["O", 0.9719, 0.7068, 0.7444], ["O", 0.5713, 0.5482, 0.6141], ["O", 0.915, 0.8372, 0.4431], ["O", 0.287, 0.2265, 0.9448], ["O", 0.0244, 0.5923, 0.6813], ["O", 0.867, 0.0691, 0.5953], ["Si", 0.1867, 0.1343, 0.9389], ["Si", 0.6494, 0.2273, 0.6157], ["Si", 0.1241, 0.7687, 0.5053], ["O", 0.0487, 0.2131, 0.7524], ["Si", 0.9362, 0.6684, 0.788], ["Si", 0.5771, 0.9048, 0.8615], ["O", 0.3238, 0.8871, 0.7806], ["O", 0.6444, 0.0808, 0.5987], ["O", 0.5075, 0.8745, 0.8235], ["O", 0.4359, 0.6939, 0.7955], ["Si", 0.1841, 0.2007, 0.7496], ["N", 0.3503, 0.0248, 0.5032], ["Si", 0.9058, 0.8568, 0.4903], ["O", 0.3124, 0.808, 0.8496], ["O", 0.9052, 0.3459, 0.4455], ["O", 0.3649, 0.8791, 0.4456], ["Si", 0.5792, 0.3547, 0.9109]]}, "definitions": "The barrier for holes is the channel's valence edge less the insulator's, and that for electrons is the insulator's conduction edge less the channel's. By our own rule, the glass's valence edge passes over one filled level for every 20 anions, which in oxides usually puts it 0.2 to 0.7 eV under the highest, and with nitrogen can put it further. Its conduction edge passes over up to as many empty levels that are spread over fewer than ten atoms.", "run_times": ["r²SCAN and HSE06 on the channel's crystal in our DFT code (8 atoms): 118 s on 16 vCPUs (AMD EPYC).", "melt, quench and vibrations of the glass with PET-MAD, 6 runs (119 atoms): 1,652 to 2,579 s each on 4 vCPUs (AMD EPYC).", "r²SCAN relaxation of the glass in our DFT code, 6 runs (119 atoms): 101 to 241 s each on 16 vCPUs (AMD EPYC, Intel Xeon).", "levels of the glass in our DFT code, once with HSE06 and twice with dielectric-dependent PBE0, 6 runs (119 atoms): 208 to 285 s each on 16 vCPUs (AMD EPYC).", "melt and quench of the insulator on the channel with PET-MAD, 10 runs (268 atoms): 593 to 1,641 s each on 16 vCPUs (AMD EPYC, Intel Xeon).", "r²SCAN relaxation of the stack in our DFT code, 10 runs (268 atoms): 239 to 517 s each on 16 vCPUs (AMD EPYC, Intel Xeon)."]}